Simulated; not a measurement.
{"material": "amorphous Y₀.₆P₀.₄O₁.₉ on GaN", "family": "amorphous insulators on GaN and silicon carbide", "design": {"channel": "GaN", "host": "Y", "guest": "P", "share": 0.4, "nitrogen": 0}, "what": "one periodic stack of amorphous Y₀.₆P₀.₄O₁.₉ and GaN(0001), with two interfaces", "formula": "Ga120Y23H18N120O81P15", "method": "Quenched from the melt with the learned potential PET-MAD, and partly relaxed in r²SCAN with the channel's inner planes held. The barriers use this stack's line-up, HSE06 edges for the channel, and dielectric-dependent PBE0 edges for the vibrating glass. The channel is two mirrored halves, whose backs are capped with hydrogen and face each other across a gap.", "check_against_measurements": {"summary": "Barriers for holes were compared with 18 photoemission values from three groups, mostly of simple oxides on GaN. A change of insulator within one group's values was 0.63 eV off, against 1.03 eV for predicting no change, but among the metal oxides alone it was hardly better than predicting no change. Barriers for electrons failed the same check (1.6 eV off, no better than no change), and oxynitrides, the interface's own dipole and the other properties are unchecked.", "properties": {"barrier for holes": {"bar": "missed, with an error in a change of 0.63 eV, where 0.5 was allowed and predicting no change gives 1.03", "least_change_taken_as_resolved": "0.65 eV"}}, "failed": {"barrier for electrons": "an error in a change of 1.63 eV, against a bar of 0.50 and 1.60 for predicting no change"}}, "known_limit": "Against 12 measured cases on GaN and SiC, ten of this method's conduction edges were within about 0.8 eV, as often high as low. MgO's was about 3 eV too low, and that of an oxide of Al and Ti 1.5 eV too high. So a change in the barrier for electrons between insulators was no better than predicting none.", "caveats": ["By our own rule, a cell is partly crystallised if its cations' strongest Bragg peak is over half a perfect crystal's. Glassy ones have 0.15 to 0.4 of it, and some lie between.", "The hybrid's gaps of these glasses can miss those of real films by about 2 eV either way. Silica's is 9.9 eV against a measured 8.9 (Afanas'ev and Stesmans, 2000), and MgO's barriers on GaN are 2.3 eV for holes and 0.1 for electrons, against a measured 1.2 and 2.8 (Supardan and colleagues, 2019)."], "quench_ps": 13.8, "partly_crystallised": false, "strongest_bragg_peak_of_the_cations": 0.226, "barriers_ev": {"electrons": 2.525, "holes": 1.774}, "r2scan_gap_at_one_k_point_ev": 2.097, "largest_force_left_ev_angstrom": 0.104, "structure_from_learned_potential": {"lattice_angstrom": [[9.567, 5.524, 0.0], [-9.567, 5.524, 0.0], [0.0, 0.0, 46.887]], "sites_fractional": [["Ga", 0.0037, 0.5085, 0.6018], ["Ga", 0.1471, 0.8185, 0.5979], ["Ga", 0.9965, 0.9942, 0.5991], ["Ga", 0.1667, 0.3376, 0.5914], ["Ga", 0.3321, 0.6723, 0.5972], ["Ga", 0.3349, 0.1661, 0.5975], ["Ga", 0.5054, 0.5034, 0.5968], ["Ga", 0.6672, 0.8331, 0.5986], ["Ga", 0.4976, 0.9986, 0.5982], ["Ga", 0.6671, 0.3371, 0.6007], ["Ga", 0.8539, 0.6747, 0.5979], ["Ga", 0.8305, 0.1677, 0.5989], ["N", 0.1633, 0.6641, 0.5835], ["N", 0.3243, 0.9918, 0.5864], ["N", 0.1663, 0.1673, 0.5865], ["N", 0.3354, 0.5033, 0.5838], ["N", 0.5032, 0.8373, 0.584], ["N", 0.5001, 0.3323, 0.5845], ["N", 0.6777, 0.6697, 0.5853], ["N", 0.8344, 0.0031, 0.5852], ["N", 0.664, 0.1687, 0.5854], ["N", 0.8343, 0.4975, 0.5856], ["N", 0.0021, 0.8428, 0.5809], ["N", 0.9979, 0.3355, 0.5852], ["Ga", 0.1654, 0.6657, 0.5427], ["Ga", 0.3316, 0.9976, 0.5436], ["Ga", 0.166, 0.1645, 0.5428], ["Ga", 0.3351, 0.5021, 0.542], ["Ga", 0.501, 0.8345, 0.5428], ["Ga", 0.5011, 0.3333, 0.543], ["Ga", 0.6696, 0.6682, 0.5434], ["Ga", 0.8335, 0.0002, 0.5436], ["Ga", 0.6663, 0.1673, 0.5436], ["Ga", 0.8336, 0.4994, 0.5438], ["Ga", 0.0, 0.8341, 0.5413], ["Ga", 0.9975, 0.334, 0.5429], ["N", 0.0, 0.5, 0.5294], ["N", 0.1667, 0.8333, 0.5294], ["N", 0.0, 0.0, 0.5294], ["N", 0.1667, 0.3333, 0.5294], ["N", 0.3333, 0.6667, 0.5294], ["N", 0.3333, 0.1667, 0.5294], ["N", 0.5, 0.5, 0.5294], ["N", 0.6667, 0.8333, 0.5294], ["N", 0.5, 0.0, 0.5294], ["N", 0.6667, 0.3333, 0.5294], ["N", 0.8333, 0.6667, 0.5294], ["N", 0.8333, 0.1667, 0.5294], ["Ga", 0.0, 0.5, 0.4876], ["Ga", 0.1667, 0.8333, 0.4876], ["Ga", 0.0, 0.0, 0.4876], ["Ga", 0.1667, 0.3333, 0.4876], ["Ga", 0.3333, 0.6667, 0.4876], ["Ga", 0.3333, 0.1667, 0.4876], ["Ga", 0.5, 0.5, 0.4876], ["Ga", 0.6667, 0.8333, 0.4876], ["Ga", 0.5, 0.0, 0.4876], ["Ga", 0.6667, 0.3333, 0.4876], ["Ga", 0.8333, 0.6667, 0.4876], ["Ga", 0.8333, 0.1667, 0.4876], ["N", 0.1667, 0.6667, 0.474], ["N", 0.3333, 1.0, 0.474], ["N", 0.1667, 0.1667, 0.474], ["N", 0.3333, 0.5, 0.474], ["N", 0.5, 0.8333, 0.474], ["N", 0.5, 0.3333, 0.474], ["N", 0.6667, 0.6667, 0.474], ["N", 0.8333, 1.0, 0.474], ["N", 0.6667, 0.1667, 0.474], ["N", 0.8333, 0.5, 0.474], ["N", 0.0, 0.8333, 0.474], ["N", 1.0, 0.3333, 0.474], ["Ga", 0.1667, 0.6667, 0.4322], ["Ga", 0.3333, 1.0, 0.4322], ["Ga", 0.1667, 0.1667, 0.4322], ["Ga", 0.3333, 0.5, 0.4322], ["Ga", 0.5, 0.8333, 0.4322], ["Ga", 0.5, 0.3333, 0.4322], ["Ga", 0.6667, 0.6667, 0.4322], ["Ga", 0.8333, 1.0, 0.4322], ["Ga", 0.6667, 0.1667, 0.4322], ["Ga", 0.8333, 0.5, 0.4322], ["Ga", 0.0, 0.8333, 0.4322], ["Ga", 1.0, 0.3333, 0.4322], ["N", 0.0, 0.5, 0.4186], ["N", 0.1667, 0.8333, 0.4186], ["N", 0.0, 0.0, 0.4186], ["N", 0.1667, 0.3333, 0.4186], ["N", 0.3333, 0.6667, 0.4186], ["N", 0.3333, 0.1667, 0.4186], ["N", 0.5, 0.5, 0.4186], ["N", 0.6667, 0.8333, 0.4186], ["N", 0.5, 0.0, 0.4186], ["N", 0.6667, 0.3333, 0.4186], ["N", 0.8333, 0.6667, 0.4186], ["N", 0.8333, 0.1667, 0.4186], ["Ga", 0.0, 0.5, 0.3768], ["Ga", 0.1667, 0.8333, 0.3768], ["Ga", 0.0, 0.0, 0.3768], ["Ga", 0.1667, 0.3333, 0.3768], ["Ga", 0.3333, 0.6667, 0.3768], ["Ga", 0.3333, 0.1667, 0.3768], ["Ga", 0.5, 0.5, 0.3768], ["Ga", 0.6667, 0.8333, 0.3768], ["Ga", 0.5, 0.0, 0.3768], ["Ga", 0.6667, 0.3333, 0.3768], ["Ga", 0.8333, 0.6667, 0.3768], ["Ga", 0.8333, 0.1667, 0.3768], ["N", 0.1667, 0.6667, 0.3632], ["N", 0.3333, 1.0, 0.3632], ["N", 0.1667, 0.1667, 0.3632], ["N", 0.3333, 0.5, 0.3632], ["N", 0.5, 0.8333, 0.3632], ["N", 0.5, 0.3333, 0.3632], ["N", 0.6667, 0.6667, 0.3632], ["N", 0.8333, 1.0, 0.3632], ["N", 0.6667, 0.1667, 0.3632], ["N", 0.8333, 0.5, 0.3632], ["N", 0.0, 0.8333, 0.3632], ["N", 1.0, 0.3333, 0.3632], ["H", 0.3333, 1.0, 0.3414], ["H", 0.1667, 0.1667, 0.3414], ["H", 0.3333, 0.5, 0.3414], ["H", 0.5, 0.8333, 0.3414], ["H", 0.6667, 0.6667, 0.3414], ["H", 0.6667, 0.1667, 0.3414], ["H", 0.8333, 0.5, 0.3414], ["H", 0.0, 0.8333, 0.3414], ["H", 1.0, 0.3333, 0.3414], ["Ga", 0.9993, 0.4982, 0.9999], ["Ga", 0.1835, 0.8271, 0.9996], ["Ga", 0.0106, 0.0047, 0.9984], ["Ga", 0.1808, 0.3652, 0.9981], ["Ga", 0.3195, 0.6586, 0.9997], ["Ga", 0.3338, 0.1708, 0.9995], ["Ga", 0.5038, 0.5022, 0.9994], ["Ga", 0.6692, 0.8309, 0.0014], ["Ga", 0.4955, 0.9874, 0.9979], ["Ga", 0.6672, 0.3291, 0.0013], ["Ga", 0.8371, 0.6631, 0.0001], ["Ga", 0.8353, 0.1631, 0.0016], ["N", 0.1571, 0.6566, 0.0165], ["N", 0.3381, 0.0055, 0.0127], ["N", 0.1695, 0.1795, 0.0115], ["N", 0.3462, 0.5063, 0.0162], ["N", 0.4992, 0.8262, 0.0134], ["N", 0.5018, 0.3325, 0.013], ["N", 0.675, 0.6684, 0.0135], ["N", 0.8406, 0.9968, 0.0138], ["N", 0.6652, 0.1608, 0.0134], ["N", 0.8325, 0.4971, 0.0146], ["N", 0.0099, 0.8333, 0.0105], ["N", 0.0004, 0.3324, 0.0126], ["Ga", 0.1656, 0.6652, 0.0565], ["Ga", 0.3347, 0.0011, 0.0548], ["Ga", 0.1672, 0.1696, 0.0541], ["Ga", 0.3347, 0.5006, 0.0561], ["Ga", 0.4991, 0.8319, 0.0549], ["Ga", 0.5, 0.3336, 0.0549], ["Ga", 0.6672, 0.6664, 0.0552], ["Ga", 0.8347, 0.9993, 0.0554], ["Ga", 0.6658, 0.1655, 0.055], ["Ga", 0.8338, 0.4998, 0.0556], ["Ga", 0.0017, 0.8332, 0.0541], ["Ga", 0.001, 0.334, 0.0549], ["N", 0.0, 0.5, 0.069], ["N", 0.1667, 0.8333, 0.069], ["N", 0.0, 0.0, 0.069], ["N", 0.1667, 0.3333, 0.069], ["N", 0.3333, 0.6667, 0.069], ["N", 0.3333, 0.1667, 0.069], ["N", 0.5, 0.5, 0.069], ["N", 0.6667, 0.8333, 0.069], ["N", 0.5, 0.0, 0.069], ["N", 0.6667, 0.3333, 0.069], ["N", 0.8333, 0.6667, 0.069], ["N", 0.8333, 0.1667, 0.069], ["Ga", 0.0, 0.5, 0.1108], ["Ga", 0.1667, 0.8333, 0.1108], ["Ga", 0.0, 0.0, 0.1108], ["Ga", 0.1667, 0.3333, 0.1108], ["Ga", 0.3333, 0.6667, 0.1108], ["Ga", 0.3333, 0.1667, 0.1108], ["Ga", 0.5, 0.5, 0.1108], ["Ga", 0.6667, 0.8333, 0.1108], ["Ga", 0.5, 0.0, 0.1108], ["Ga", 0.6667, 0.3333, 0.1108], ["Ga", 0.8333, 0.6667, 0.1108], ["Ga", 0.8333, 0.1667, 0.1108], ["N", 0.1667, 0.6667, 0.1244], ["N", 0.3333, 1.0, 0.1244], ["N", 0.1667, 0.1667, 0.1244], ["N", 0.3333, 0.5, 0.1244], ["N", 0.5, 0.8333, 0.1244], ["N", 0.5, 0.3333, 0.1244], ["N", 0.6667, 0.6667, 0.1244], ["N", 0.8333, 1.0, 0.1244], ["N", 0.6667, 0.1667, 0.1244], ["N", 0.8333, 0.5, 0.1244], ["N", 0.0, 0.8333, 0.1244], ["N", 1.0, 0.3333, 0.1244], ["Ga", 0.1667, 0.6667, 0.1662], ["Ga", 0.3333, 1.0, 0.1662], ["Ga", 0.1667, 0.1667, 0.1662], ["Ga", 0.3333, 0.5, 0.1662], ["Ga", 0.5, 0.8333, 0.1662], ["Ga", 0.5, 0.3333, 0.1662], ["Ga", 0.6667, 0.6667, 0.1662], ["Ga", 0.8333, 1.0, 0.1662], ["Ga", 0.6667, 0.1667, 0.1662], ["Ga", 0.8333, 0.5, 0.1662], ["Ga", 0.0, 0.8333, 0.1662], ["Ga", 1.0, 0.3333, 0.1662], ["N", 0.0, 0.5, 0.1798], ["N", 0.1667, 0.8333, 0.1798], ["N", 0.0, 0.0, 0.1798], ["N", 0.1667, 0.3333, 0.1798], ["N", 0.3333, 0.6667, 0.1798], ["N", 0.3333, 0.1667, 0.1798], ["N", 0.5, 0.5, 0.1798], ["N", 0.6667, 0.8333, 0.1798], ["N", 0.5, 0.0, 0.1798], ["N", 0.6667, 0.3333, 0.1798], ["N", 0.8333, 0.6667, 0.1798], ["N", 0.8333, 0.1667, 0.1798], ["Ga", 0.0, 0.5, 0.2216], ["Ga", 0.1667, 0.8333, 0.2216], ["Ga", 0.0, 0.0, 0.2216], ["Ga", 0.1667, 0.3333, 0.2216], ["Ga", 0.3333, 0.6667, 0.2216], ["Ga", 0.3333, 0.1667, 0.2216], ["Ga", 0.5, 0.5, 0.2216], ["Ga", 0.6667, 0.8333, 0.2216], ["Ga", 0.5, 0.0, 0.2216], ["Ga", 0.6667, 0.3333, 0.2216], ["Ga", 0.8333, 0.6667, 0.2216], ["Ga", 0.8333, 0.1667, 0.2216], ["N", 0.1667, 0.6667, 0.2352], ["N", 0.3333, 1.0, 0.2352], ["N", 0.1667, 0.1667, 0.2352], ["N", 0.3333, 0.5, 0.2352], ["N", 0.5, 0.8333, 0.2352], ["N", 0.5, 0.3333, 0.2352], ["N", 0.6667, 0.6667, 0.2352], ["N", 0.8333, 1.0, 0.2352], ["N", 0.6667, 0.1667, 0.2352], ["N", 0.8333, 0.5, 0.2352], ["N", 0.0, 0.8333, 0.2352], ["N", 1.0, 0.3333, 0.2352], ["H", 0.3333, 1.0, 0.257], ["H", 0.1667, 0.1667, 0.257], ["H", 0.3333, 0.5, 0.257], ["H", 0.5, 0.8333, 0.257], ["H", 0.6667, 0.6667, 0.257], ["H", 0.6667, 0.1667, 0.257], ["H", 0.8333, 0.5, 0.257], ["H", 0.0, 0.8333, 0.257], ["H", 1.0, 0.3333, 0.257], ["O", 0.9991, 0.7066, 0.6259], ["Y", 0.4636, 0.6639, 0.6593], ["O", 0.7199, 0.8344, 0.6962], ["O", 0.1741, 0.1781, 0.9174], ["O", 0.8128, 0.4973, 0.8533], ["O", 0.8986, 0.1358, 0.845], ["O", 0.1097, 0.1891, 0.7905], ["O", 0.2603, 0.9365, 0.6612], ["O", 0.8066, 0.1163, 0.7847], ["O", 0.8185, 0.1566, 0.6382], ["O", 0.6107, 0.6185, 0.7379], ["O", 0.1091, 0.0565, 0.8326], ["O", 0.4418, 0.3645, 0.7429], ["P", 0.8215, 0.4857, 0.9494], ["O", 0.4704, 0.6776, 0.913], ["Y", 0.9945, 0.6601, 0.8746], ["O", 0.645, 0.4387, 0.7079], ["O", 0.3272, 0.6928, 0.6344], ["Y", 0.3569, 0.1443, 0.7565], ["O", 0.133, 0.5058, 0.7481], ["O", 0.8088, 0.475, 0.9167], ["Y", 0.6392, 0.3499, 0.8836], ["O", 0.9892, 0.6324, 0.7732], ["O", 0.3591, 0.8817, 0.91], ["Y", 0.0366, 0.8184, 0.6693], ["Y", 0.8715, 0.3249, 0.8355], ["P", 0.3943, 0.0685, 0.6551], ["O", 0.1143, 0.5745, 0.9066], ["O", 0.9255, 0.3777, 0.6874], ["O", 0.0614, 0.501, 0.8579], ["O", 0.5864, 0.2104, 0.7695], ["P", 0.2989, 0.8581, 0.7505], ["P", 0.6204, 0.8846, 0.7083], ["O", 0.8487, 0.8095, 0.7862], ["P", 0.8443, 0.8242, 0.8753], ["O", 0.4782, 0.1576, 0.6807], ["O", 0.619, 0.8792, 0.8127], ["Y", 0.1595, 0.6073, 0.7934], ["O", 0.3219, 0.1717, 0.8033], ["P", 0.0522, 0.4955, 0.6706], ["O", 0.9611, 0.5052, 0.9604], ["Y", 0.8792, 0.9972, 0.8093], ["O", 0.1986, 0.7805, 0.7268], ["P", 0.4759, 0.8268, 0.8281], ["O", 0.9087, 0.7983, 0.8482], ["O", 0.3599, 0.172, 0.638], ["Y", 0.303, 0.6849, 0.9355], ["Y", 0.0927, 0.1927, 0.8753], ["O", 0.7037, 0.005, 0.9186], ["Y", 0.3054, 0.5205, 0.7211], ["O", 0.3719, 0.6719, 0.8227], ["Y", 0.711, 0.0228, 0.8741], ["O", 0.9827, 0.3064, 0.893], ["O", 0.2518, 0.3122, 0.8367], ["Y", 0.8358, 0.9924, 0.6605], ["O", 0.6537, 0.9065, 0.7403], ["O", 0.6568, 0.829, 0.6373], ["O", 0.0848, 0.7204, 0.8265], ["O", 0.2205, 0.5139, 0.9702], ["P", 0.3085, 0.9765, 0.8994], ["O", 0.4243, 0.4894, 0.6893], ["O", 0.4286, 0.9953, 0.74], ["O", 0.1988, 0.0881, 0.7244], ["Y", 0.5893, 0.9976, 0.7748], ["P", 0.6966, 0.0008, 0.9505], ["O", 0.7691, 0.3935, 0.8006], ["P", 0.1845, 0.0881, 0.9404], ["O", 0.2949, 0.8019, 0.9722], ["O", 0.2319, 0.4492, 0.8837], ["O", 0.9761, 0.9443, 0.6371], ["O", 0.9304, 0.7473, 0.7115], ["O", 0.5097, 0.5195, 0.9616], ["Y", 0.8251, 0.8168, 0.7394], ["O", 0.4979, 0.5089, 0.6349], ["O", 0.4143, 0.1257, 0.8916], ["Y", 0.5049, 0.3777, 0.6675], ["O", 0.8132, 0.6186, 0.9592], ["Y", 0.8717, 0.6443, 0.808], ["O", 0.2009, 0.9696, 0.924], ["O", 0.0302, 0.0795, 0.6884], ["O", 0.5547, 0.4927, 0.8889], ["O", 0.921, 0.9779, 0.8844], ["Y", 0.2313, 0.9369, 0.8259], ["P", 0.0968, 0.456, 0.8866], ["O", 0.0302, 0.4602, 0.6386], ["O", 0.8291, 0.1273, 0.9625], ["O", 0.6916, 0.4714, 0.7603], ["P", 0.0864, 0.1271, 0.7185], ["O", 0.3144, 0.1664, 0.9594], ["P", 0.7232, 0.3502, 0.7701], ["O", 0.6721, 0.3543, 0.64], ["Y", 0.6325, 0.6364, 0.9291], ["O", 0.1892, 0.5098, 0.6817], ["O", 0.8287, 0.3513, 0.7492], ["O", 0.565, 0.0012, 0.9606], ["Y", 0.9971, 0.2824, 0.7625], ["O", 0.1448, 0.2848, 0.7245], ["O", 0.2061, 0.9019, 0.8736], ["O", 0.2383, 0.9158, 0.7742], ["Y", 0.4559, 0.6013, 0.8714], ["O", 0.3571, 0.7732, 0.7655], ["O", 0.4995, 0.0417, 0.638], ["Y", 0.717, 0.2254, 0.6684], ["O", 0.051, 0.0081, 0.9584], ["O", 0.6874, 0.8587, 0.9605], ["P", 0.2038, 0.1948, 0.8153], ["O", 0.0317, 0.3949, 0.8016], ["O", 0.694, 0.7891, 0.8683], ["P", 0.5908, 0.474, 0.7347], ["O", 0.4689, 0.7711, 0.7027], ["O", 0.4971, 0.8457, 0.8602], ["O", 0.6869, 0.1983, 0.8627], ["O", 0.6953, 0.3524, 0.9615], ["O", 0.6683, 0.0238, 0.6922], ["O", 0.4259, 0.9261, 0.8159], ["Y", 0.988, 0.5876, 0.7288], ["O", 0.0476, 0.6279, 0.6787], ["O", 0.8528, 0.7326, 0.8989], ["O", 0.9623, 0.0544, 0.7399]]}, "structure_after_r2scan": {"lattice_angstrom": [[9.567, 5.524, 0.0], [-9.567, 5.524, 0.0], [0.0, 0.0, 46.887]], "sites_fractional": [["Ga", 0.0013, 0.5058, 0.6017], ["Ga", 0.1445, 0.8175, 0.5984], ["Ga", 0.9941, 0.9929, 0.5994], ["Ga", 0.1664, 0.3373, 0.5918], ["Ga", 0.3302, 0.6707, 0.5976], ["Ga", 0.333, 0.1654, 0.5974], ["Ga", 0.5039, 0.5025, 0.5973], ["Ga", 0.6648, 0.8314, 0.5987], ["Ga", 0.4958, 0.9988, 0.5981], ["Ga", 0.6654, 0.337, 0.6009], ["Ga", 0.8517, 0.6738, 0.5982], ["Ga", 0.8288, 0.1661, 0.5992], ["N", 0.1613, 0.6634, 0.5839], ["N", 0.3226, 0.9914, 0.5863], ["N", 0.1644, 0.1663, 0.5864], ["N", 0.335, 0.5028, 0.5838], ["N", 0.5008, 0.8366, 0.5843], ["N", 0.4985, 0.3317, 0.5846], ["N", 0.6758, 0.6684, 0.5855], ["N", 0.8322, 0.0017, 0.5853], ["N", 0.6629, 0.1684, 0.5856], ["N", 0.8332, 0.4972, 0.5857], ["N", 0.0003, 0.8416, 0.5811], ["N", 0.9969, 0.3343, 0.5854], ["Ga", 0.1652, 0.6659, 0.543], ["Ga", 0.3311, 0.9973, 0.5437], ["Ga", 0.1657, 0.1644, 0.5429], ["Ga", 0.3351, 0.502, 0.5422], ["Ga", 0.5007, 0.8344, 0.543], ["Ga", 0.5011, 0.3335, 0.5432], ["Ga", 0.6695, 0.6679, 0.5436], ["Ga", 0.8332, 0.0001, 0.5437], ["Ga", 0.6662, 0.1675, 0.5438], ["Ga", 0.8333, 0.4994, 0.5439], ["Ga", 1.0, 0.8341, 0.5414], ["Ga", 0.9974, 0.3338, 0.543], ["N", 0.0, 0.5, 0.5294], ["N", 0.1667, 0.8333, 0.5294], ["N", 0.0, 0.0, 0.5294], ["N", 0.1667, 0.3333, 0.5294], ["N", 0.3333, 0.6667, 0.5294], ["N", 0.3333, 0.1667, 0.5294], ["N", 0.5, 0.5, 0.5294], ["N", 0.6667, 0.8333, 0.5294], ["N", 0.5, 0.0, 0.5294], ["N", 0.6667, 0.3333, 0.5294], ["N", 0.8333, 0.6667, 0.5294], ["N", 0.8333, 0.1667, 0.5294], ["Ga", 0.0, 0.5, 0.4876], ["Ga", 0.1667, 0.8333, 0.4876], ["Ga", 0.0, 0.0, 0.4876], ["Ga", 0.1667, 0.3333, 0.4876], ["Ga", 0.3333, 0.6667, 0.4876], ["Ga", 0.3333, 0.1667, 0.4876], ["Ga", 0.5, 0.5, 0.4876], ["Ga", 0.6667, 0.8333, 0.4876], ["Ga", 0.5, 0.0, 0.4876], ["Ga", 0.6667, 0.3333, 0.4876], ["Ga", 0.8333, 0.6667, 0.4876], ["Ga", 0.8333, 0.1667, 0.4876], ["N", 0.1667, 0.6667, 0.474], ["N", 0.3333, 1.0, 0.474], ["N", 0.1667, 0.1667, 0.474], ["N", 0.3333, 0.5, 0.474], ["N", 0.5, 0.8333, 0.474], ["N", 0.5, 0.3333, 0.474], ["N", 0.6667, 0.6667, 0.474], ["N", 0.8333, 1.0, 0.474], ["N", 0.6667, 0.1667, 0.474], ["N", 0.8333, 0.5, 0.474], ["N", 0.0, 0.8333, 0.474], ["N", 1.0, 0.3333, 0.474], ["Ga", 0.1667, 0.6667, 0.4322], ["Ga", 0.3333, 1.0, 0.4322], ["Ga", 0.1667, 0.1667, 0.4322], ["Ga", 0.3333, 0.5, 0.4322], ["Ga", 0.5, 0.8333, 0.4322], ["Ga", 0.5, 0.3333, 0.4322], ["Ga", 0.6667, 0.6667, 0.4322], ["Ga", 0.8333, 1.0, 0.4322], ["Ga", 0.6667, 0.1667, 0.4322], ["Ga", 0.8333, 0.5, 0.4322], ["Ga", 0.0, 0.8333, 0.4322], ["Ga", 1.0, 0.3333, 0.4322], ["N", 0.0, 0.5, 0.4186], ["N", 0.1667, 0.8333, 0.4186], ["N", 0.0, 0.0, 0.4186], ["N", 0.1667, 0.3333, 0.4186], ["N", 0.3333, 0.6667, 0.4186], ["N", 0.3333, 0.1667, 0.4186], ["N", 0.5, 0.5, 0.4186], ["N", 0.6667, 0.8333, 0.4186], ["N", 0.5, 0.0, 0.4186], ["N", 0.6667, 0.3333, 0.4186], ["N", 0.8333, 0.6667, 0.4186], ["N", 0.8333, 0.1667, 0.4186], ["Ga", 0.0, 0.5, 0.3768], ["Ga", 0.1667, 0.8333, 0.3768], ["Ga", 0.0, 0.0, 0.3768], ["Ga", 0.1667, 0.3333, 0.3768], ["Ga", 0.3333, 0.6667, 0.3768], ["Ga", 0.3333, 0.1667, 0.3768], ["Ga", 0.5, 0.5, 0.3768], ["Ga", 0.6667, 0.8333, 0.3768], ["Ga", 0.5, 0.0, 0.3768], ["Ga", 0.6667, 0.3333, 0.3768], ["Ga", 0.8333, 0.6667, 0.3768], ["Ga", 0.8333, 0.1667, 0.3768], ["N", 0.1667, 0.6667, 0.3632], ["N", 0.3333, 1.0, 0.3632], ["N", 0.1667, 0.1667, 0.3632], ["N", 0.3333, 0.5, 0.3632], ["N", 0.5, 0.8333, 0.3632], ["N", 0.5, 0.3333, 0.3632], ["N", 0.6667, 0.6667, 0.3632], ["N", 0.8333, 1.0, 0.3632], ["N", 0.6667, 0.1667, 0.3632], ["N", 0.8333, 0.5, 0.3632], ["N", 0.0, 0.8333, 0.3632], ["N", 1.0, 0.3333, 0.3632], ["H", 0.3333, 1.0, 0.3414], ["H", 0.1667, 0.1667, 0.3414], ["H", 0.3333, 0.5, 0.3414], ["H", 0.5, 0.8333, 0.3414], ["H", 0.6667, 0.6667, 0.3414], ["H", 0.6667, 0.1667, 0.3414], ["H", 0.8333, 0.5, 0.3414], ["H", 0.0, 0.8333, 0.3414], ["H", 1.0, 0.3333, 0.3414], ["Ga", 0.9994, 0.4995, 0.9997], ["Ga", 0.1823, 0.8284, 0.9999], ["Ga", 0.0089, 0.0056, 0.9989], ["Ga", 0.179, 0.3646, 0.9983], ["Ga", 0.3188, 0.6592, 0.9999], ["Ga", 0.3321, 0.1715, 0.9994], ["Ga", 0.5027, 0.5028, 0.9998], ["Ga", 0.6683, 0.832, 0.0017], ["Ga", 0.4944, 0.9885, 0.9978], ["Ga", 0.6667, 0.3299, 0.0016], ["Ga", 0.8359, 0.6639, 0.0004], ["Ga", 0.8342, 0.1636, 0.0018], ["N", 0.1568, 0.6578, 0.0166], ["N", 0.3377, 0.0067, 0.0128], ["N", 0.1686, 0.18, 0.0118], ["N", 0.3446, 0.5065, 0.0163], ["N", 0.4981, 0.8271, 0.0133], ["N", 0.5008, 0.3327, 0.013], ["N", 0.6742, 0.6695, 0.0137], ["N", 0.8395, 0.9976, 0.014], ["N", 0.6646, 0.1615, 0.0135], ["N", 0.8325, 0.4982, 0.0147], ["N", 0.009, 0.8343, 0.0106], ["N", 0.9992, 0.3332, 0.0127], ["Ga", 0.1654, 0.6653, 0.0566], ["Ga", 0.3348, 0.0015, 0.0548], ["Ga", 0.1671, 0.1698, 0.0542], ["Ga", 0.3346, 0.5007, 0.0561], ["Ga", 0.4989, 0.8321, 0.0549], ["Ga", 0.4997, 0.3334, 0.0549], ["Ga", 0.6672, 0.6666, 0.0553], ["Ga", 0.8345, 0.9995, 0.0555], ["Ga", 0.6656, 0.1655, 0.0551], ["Ga", 0.8339, 0.5, 0.0557], ["Ga", 0.0016, 0.8333, 0.0542], ["Ga", 0.0008, 0.3342, 0.0549], ["N", 0.0, 0.5, 0.069], ["N", 0.1667, 0.8333, 0.069], ["N", 0.0, 0.0, 0.069], ["N", 0.1667, 0.3333, 0.069], ["N", 0.3333, 0.6667, 0.069], ["N", 0.3333, 0.1667, 0.069], ["N", 0.5, 0.5, 0.069], ["N", 0.6667, 0.8333, 0.069], ["N", 0.5, 0.0, 0.069], ["N", 0.6667, 0.3333, 0.069], ["N", 0.8333, 0.6667, 0.069], ["N", 0.8333, 0.1667, 0.069], ["Ga", 0.0, 0.5, 0.1108], ["Ga", 0.1667, 0.8333, 0.1108], ["Ga", 0.0, 0.0, 0.1108], ["Ga", 0.1667, 0.3333, 0.1108], ["Ga", 0.3333, 0.6667, 0.1108], ["Ga", 0.3333, 0.1667, 0.1108], ["Ga", 0.5, 0.5, 0.1108], ["Ga", 0.6667, 0.8333, 0.1108], ["Ga", 0.5, 0.0, 0.1108], ["Ga", 0.6667, 0.3333, 0.1108], ["Ga", 0.8333, 0.6667, 0.1108], ["Ga", 0.8333, 0.1667, 0.1108], ["N", 0.1667, 0.6667, 0.1244], ["N", 0.3333, 1.0, 0.1244], ["N", 0.1667, 0.1667, 0.1244], ["N", 0.3333, 0.5, 0.1244], ["N", 0.5, 0.8333, 0.1244], ["N", 0.5, 0.3333, 0.1244], ["N", 0.6667, 0.6667, 0.1244], ["N", 0.8333, 1.0, 0.1244], ["N", 0.6667, 0.1667, 0.1244], ["N", 0.8333, 0.5, 0.1244], ["N", 0.0, 0.8333, 0.1244], ["N", 1.0, 0.3333, 0.1244], ["Ga", 0.1667, 0.6667, 0.1662], ["Ga", 0.3333, 1.0, 0.1662], ["Ga", 0.1667, 0.1667, 0.1662], ["Ga", 0.3333, 0.5, 0.1662], ["Ga", 0.5, 0.8333, 0.1662], ["Ga", 0.5, 0.3333, 0.1662], ["Ga", 0.6667, 0.6667, 0.1662], ["Ga", 0.8333, 1.0, 0.1662], ["Ga", 0.6667, 0.1667, 0.1662], ["Ga", 0.8333, 0.5, 0.1662], ["Ga", 0.0, 0.8333, 0.1662], ["Ga", 1.0, 0.3333, 0.1662], ["N", 0.0, 0.5, 0.1798], ["N", 0.1667, 0.8333, 0.1798], ["N", 0.0, 0.0, 0.1798], ["N", 0.1667, 0.3333, 0.1798], ["N", 0.3333, 0.6667, 0.1798], ["N", 0.3333, 0.1667, 0.1798], ["N", 0.5, 0.5, 0.1798], ["N", 0.6667, 0.8333, 0.1798], ["N", 0.5, 0.0, 0.1798], ["N", 0.6667, 0.3333, 0.1798], ["N", 0.8333, 0.6667, 0.1798], ["N", 0.8333, 0.1667, 0.1798], ["Ga", 0.0, 0.5, 0.2216], ["Ga", 0.1667, 0.8333, 0.2216], ["Ga", 0.0, 0.0, 0.2216], ["Ga", 0.1667, 0.3333, 0.2216], ["Ga", 0.3333, 0.6667, 0.2216], ["Ga", 0.3333, 0.1667, 0.2216], ["Ga", 0.5, 0.5, 0.2216], ["Ga", 0.6667, 0.8333, 0.2216], ["Ga", 0.5, 0.0, 0.2216], ["Ga", 0.6667, 0.3333, 0.2216], ["Ga", 0.8333, 0.6667, 0.2216], ["Ga", 0.8333, 0.1667, 0.2216], ["N", 0.1667, 0.6667, 0.2352], ["N", 0.3333, 1.0, 0.2352], ["N", 0.1667, 0.1667, 0.2352], ["N", 0.3333, 0.5, 0.2352], ["N", 0.5, 0.8333, 0.2352], ["N", 0.5, 0.3333, 0.2352], ["N", 0.6667, 0.6667, 0.2352], ["N", 0.8333, 1.0, 0.2352], ["N", 0.6667, 0.1667, 0.2352], ["N", 0.8333, 0.5, 0.2352], ["N", 0.0, 0.8333, 0.2352], ["N", 1.0, 0.3333, 0.2352], ["H", 0.3333, 1.0, 0.257], ["H", 0.1667, 0.1667, 0.257], ["H", 0.3333, 0.5, 0.257], ["H", 0.5, 0.8333, 0.257], ["H", 0.6667, 0.6667, 0.257], ["H", 0.6667, 0.1667, 0.257], ["H", 0.8333, 0.5, 0.257], ["H", 0.0, 0.8333, 0.257], ["H", 1.0, 0.3333, 0.257], ["O", 0.9951, 0.7082, 0.6267], ["Y", 0.461, 0.6605, 0.6601], ["O", 0.7043, 0.8277, 0.6964], ["O", 0.1648, 0.1823, 0.9179], ["O", 0.7984, 0.4905, 0.8547], ["O", 0.8715, 0.1238, 0.8462], ["O", 0.0947, 0.1874, 0.7903], ["O", 0.2535, 0.9335, 0.6607], ["O", 0.7861, 0.1069, 0.7847], ["O", 0.8119, 0.1507, 0.6385], ["O", 0.5943, 0.6142, 0.7388], ["O", 0.0856, 0.0497, 0.8321], ["O", 0.4199, 0.3632, 0.7447], ["P", 0.8179, 0.4878, 0.9495], ["O", 0.4606, 0.6792, 0.9144], ["Y", 0.9793, 0.6578, 0.8748], ["O", 0.6235, 0.4274, 0.7102], ["O", 0.3194, 0.679, 0.6349], ["Y", 0.3412, 0.142, 0.7583], ["O", 0.1166, 0.4997, 0.7486], ["O", 0.8024, 0.4765, 0.917], ["Y", 0.6241, 0.3477, 0.8853], ["O", 0.9698, 0.6263, 0.7733], ["O", 0.3474, 0.8836, 0.91], ["Y", 0.0294, 0.8152, 0.6701], ["Y", 0.8557, 0.322, 0.8376], ["P", 0.3878, 0.0654, 0.6549], ["O", 0.1016, 0.5776, 0.9057], ["O", 0.9091, 0.377, 0.6884], ["O", 0.0575, 0.5077, 0.8565], ["O", 0.569, 0.205, 0.7712], ["P", 0.2787, 0.8551, 0.7512], ["P", 0.6064, 0.88, 0.7084], ["O", 0.8288, 0.8027, 0.7867], ["P", 0.8329, 0.8223, 0.8762], ["O", 0.4707, 0.153, 0.6807], ["O", 0.5974, 0.8697, 0.813], ["Y", 0.1396, 0.5992, 0.7942], ["O", 0.3048, 0.169, 0.8047], ["P", 0.038, 0.49, 0.6711], ["O", 0.959, 0.5093, 0.9603], ["Y", 0.8564, 0.9883, 0.8099], ["O", 0.1783, 0.7796, 0.7276], ["P", 0.4535, 0.8167, 0.828], ["O", 0.8889, 0.7908, 0.8486], ["O", 0.3543, 0.1696, 0.6379], ["Y", 0.2886, 0.6832, 0.9355], ["Y", 0.0728, 0.1892, 0.8761], ["O", 0.7054, 0.0051, 0.9186], ["Y", 0.2852, 0.5051, 0.721], ["O", 0.3495, 0.6635, 0.8219], ["Y", 0.6829, 0.0153, 0.8744], ["O", 0.9687, 0.3126, 0.8907], ["O", 0.2278, 0.3046, 0.8375], ["Y", 0.8271, 0.986, 0.6609], ["O", 0.6373, 0.9005, 0.7405], ["O", 0.6516, 0.8235, 0.6373], ["O", 0.0663, 0.7171, 0.8265], ["O", 0.2153, 0.5151, 0.9706], ["P", 0.2945, 0.9768, 0.8994], ["O", 0.4127, 0.4822, 0.6898], ["O", 0.4091, 0.9924, 0.741], ["O", 0.183, 0.0821, 0.7263], ["Y", 0.5692, 0.9896, 0.7749], ["P", 0.6955, 0.0016, 0.9505], ["O", 0.7527, 0.3891, 0.8019], ["P", 0.1758, 0.0912, 0.9406], ["O", 0.2928, 0.8037, 0.9722], ["O", 0.2215, 0.4521, 0.8846], ["O", 0.9715, 0.9448, 0.6374], ["O", 0.911, 0.7373, 0.7111], ["O", 0.5065, 0.5192, 0.9621], ["Y", 0.8095, 0.8088, 0.7398], ["O", 0.4964, 0.5066, 0.6355], ["O", 0.4002, 0.1266, 0.8921], ["Y", 0.4971, 0.3728, 0.668], ["O", 0.8086, 0.6195, 0.9596], ["Y", 0.8537, 0.6394, 0.8082], ["O", 0.1885, 0.9704, 0.9242], ["O", 0.0166, 0.0687, 0.6895], ["O", 0.5471, 0.4954, 0.8901], ["O", 0.9182, 0.9743, 0.8854], ["Y", 0.2118, 0.9326, 0.8262], ["P", 0.0881, 0.4617, 0.8853], ["O", 0.0108, 0.4536, 0.6393], ["O", 0.8271, 0.1279, 0.9628], ["O", 0.6678, 0.4643, 0.7625], ["P", 0.0692, 0.118, 0.7198], ["O", 0.3068, 0.1673, 0.9593], ["P", 0.7049, 0.3458, 0.7716], ["O", 0.665, 0.3511, 0.6403], ["Y", 0.6271, 0.6418, 0.93], ["O", 0.171, 0.4955, 0.6818], ["O", 0.8092, 0.3482, 0.7502], ["O", 0.5639, 0.0026, 0.9604], ["Y", 0.9762, 0.2756, 0.7631], ["O", 0.1248, 0.2755, 0.725], ["O", 0.1919, 0.9026, 0.8738], ["O", 0.2189, 0.9133, 0.775], ["Y", 0.4464, 0.6013, 0.8732], ["O", 0.336, 0.77, 0.7662], ["O", 0.4938, 0.0389, 0.638], ["Y", 0.7078, 0.2193, 0.6679], ["O", 0.0434, 0.0125, 0.9589], ["O", 0.6849, 0.8592, 0.9608], ["P", 0.1831, 0.1894, 0.8156], ["O", 0.0086, 0.3863, 0.8022], ["O", 0.6828, 0.7918, 0.8705], ["P", 0.5704, 0.4684, 0.7363], ["O", 0.4551, 0.7686, 0.7024], ["O", 0.474, 0.8317, 0.8603], ["O", 0.6665, 0.1945, 0.8637], ["O", 0.6943, 0.3534, 0.9619], ["O", 0.658, 0.0207, 0.6927], ["O", 0.4067, 0.9199, 0.8168], ["Y", 0.9725, 0.581, 0.729], ["O", 0.0427, 0.6265, 0.6794], ["O", 0.8403, 0.729, 0.8995], ["O", 0.9445, 0.0456, 0.7408]]}, "definitions": "The barrier for holes is the channel's valence edge less the insulator's, and that for electrons is the insulator's conduction edge less the channel's. By our own rule, the glass's valence edge passes over one filled level for every 20 anions, which in oxides usually puts it 0.2 to 0.7 eV under the highest, and with nitrogen can put it further. Its conduction edge passes over up to as many empty levels that are spread over fewer than ten atoms.", "run_times": ["r²SCAN and HSE06 on the channel's crystal (4 atoms): 11 s on 16 vCPUs (Intel Xeon).", "melt, quench and vibrations of the glass with PET-MAD, 6 runs (104 atoms): 1,890 to 2,633 s each on 4 vCPUs (AMD EPYC).", "r²SCAN relaxation of the glass in the DFT code, 6 runs (104 atoms): 141 to 347 s each on 16 vCPUs (AMD EPYC, Intel Xeon).", "levels of the glass in the DFT code, once with HSE06 and twice with dielectric-dependent PBE0, 6 runs (104 atoms): 183 to 404 s each on 16 vCPUs (AMD EPYC, Intel Xeon).", "melt and quench of the insulator on the channel with PET-MAD, 10 runs (287 atoms): 1,027 to 2,068 s each on 16 vCPUs (AMD EPYC).", "r²SCAN relaxation of the stack in the DFT code, 10 runs (377 atoms): 398 to 692 s each on 16 vCPUs (AMD EPYC, Intel Xeon)."]}